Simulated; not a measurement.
{"material": "amorphous Fe₆₅P₂₁Zr₈Ga₆", "nominal_atomic_percent": {"Fe": 65.0, "Ga": 6.0, "P": 21.0, "Zr": 8.0}, "how_its_cells_were_made": "The learned potential PET-OMat-S 1.0 cooled 4 melts of about 100 atoms (starting temperature 1500 to 1800 K) at 17 to 20 K/ps, with its pressure corrected to DFT's, to 45% of their starting temperature, and then to 300 K in a few ps. VASP, in r²SCAN at one k-point, with collinear spin from a ferromagnetic start, then relaxed each glass's atoms and volume at 0 K. So fast a quench leaves more disorder than a real glass has, and the composition may really crystallise or unmix.", "cell": "Number 4 of 4. One cell's values scatter about the glass's.", "atoms_in_the_cell": {"Fe": 67, "Ga": 6, "P": 22, "Zr": 8}, "structure": {"method": "A learned potential's quench, relaxed in r²SCAN by VASP.", "cubic_cell_side_angstrom": 10.981, "positions_angstrom": {"Fe": [[10.86, 9.83, 1.18], [4.59, 7.32, 1.68], [10.53, 0.4, 5.12], [4.28, 3.58, 3.4], [6.53, 2.83, 4.57], [4.81, 6.71, 10.1], [5.17, 3.96, 6.6], [4.81, 4.49, 8.97], [2.94, 7.34, 5.14], [4.14, 10.33, 2.2], [2.45, 7.78, 9.23], [2.45, 3.9, 8.01], [7.68, 5.07, 5.04], [2.36, 8.36, 2.58], [1.99, 1.97, 2.25], [0.35, 8.68, 8.99], [9.6, 4.74, 6.97], [2.43, 0.42, 6.35], [10.66, 2.51, 10.15], [2.83, 2.78, 5.95], [0.71, 5.93, 8.45], [0.11, 7.6, 1.92], [1.21, 5.08, 6.15], [8.42, 1.65, 10.44], [8.81, 8.33, 10.1], [9.47, 9.02, 5.91], [5.66, 10.77, 5.0], [0.29, 2.77, 6.06], [7.53, 9.43, 3.98], [4.96, 8.19, 3.96], [10.67, 2.47, 3.32], [3.65, 1.24, 3.92], [9.28, 6.78, 3.44], [1.09, 10.8, 3.1], [4.11, 1.94, 1.16], [2.03, 10.67, 0.8], [3.18, 5.92, 3.06], [10.97, 0.06, 9.81], [2.01, 1.81, 10.63], [3.83, 8.89, 10.93], [8.42, 8.82, 1.68], [1.3, 4.3, 10.27], [6.91, 6.8, 2.88], [10.27, 4.72, 4.62], [2.39, 10.39, 9.1], [5.34, 5.73, 4.87], [2.74, 4.14, 1.45], [8.55, 3.79, 3.18], [6.89, 3.23, 8.83], [6.79, 1.58, 6.66], [1.3, 1.65, 8.21], [6.84, 7.28, 0.43], [2.59, 9.01, 7.01], [1.7, 3.91, 3.91], [4.55, 8.31, 8.21], [3.67, 6.18, 7.29], [9.56, 7.25, 8.01], [5.04, 4.92, 1.09], [5.28, 10.39, 9.21], [8.93, 2.55, 5.22], [7.7, 5.0, 1.28], [0.94, 9.17, 4.99], [0.06, 6.81, 10.56], [0.43, 10.41, 7.18], [10.89, 1.29, 1.12], [2.5, 6.48, 0.64], [7.21, 7.54, 5.22]], "Ga": [[0.75, 7.51, 6.68], [6.45, 2.75, 0.49], [10.02, 9.34, 3.48], [0.85, 6.56, 3.99], [5.81, 1.28, 2.79], [3.24, 9.83, 4.49]], "P": [[6.35, 8.45, 9.57], [6.16, 8.95, 2.17], [4.45, 10.38, 7.15], [3.6, 3.46, 10.51], [6.37, 4.55, 3.07], [9.17, 6.63, 5.81], [9.03, 10.64, 0.27], [3.95, 0.23, 10.75], [2.9, 5.67, 9.45], [6.6, 5.13, 10.23], [0.1, 3.68, 8.25], [9.18, 3.03, 1.07], [5.17, 7.63, 6.18], [3.31, 4.88, 5.31], [9.46, 9.7, 8.23], [1.45, 1.59, 4.52], [9.15, 6.73, 0.98], [1.5, 8.54, 0.22], [7.58, 3.66, 6.79], [4.76, 1.76, 5.81], [8.13, 0.25, 5.35], [6.87, 0.94, 8.87]], "Zr": [[4.24, 1.8, 8.44], [9.28, 1.44, 7.77], [8.62, 0.86, 2.7], [6.83, 6.12, 7.75], [0.05, 4.78, 1.75], [9.19, 4.85, 9.83], [6.5, 10.8, 0.44], [7.04, 9.57, 7.23]]}}, "density": {"method": "The volume that VASP's r²SCAN gave after the learned potential's quench.", "known_error": "Against 31 measured amorphous metals it was 3% high on average, and its root-mean-square error in a change was 9%.", "g_per_cm3": 6.99}}